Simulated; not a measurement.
{"material": "HfSSe (Se–Hf–S from the bottom) on GaSe, parallel", "series": ["One layer on GaSe, parallel, on a common lattice: the upper layer changes", "HfSSe (Se–Hf–S from the bottom) on one layer, parallel, on a common lattice: the lower layer changes"], "method": "Plane-wave PAW DFT in VASP, with static nuclei and a dipole correction, for a free-standing stack. It's relaxed in r²SCAN+rVV10 at 480 eV and 12×12 k-points, and again in each of rev-vdW-DF2, optB86b-vdW and LDA, on that method's own lattice. The layers are strained to one lattice, at which their tensions cancel, so there is no moiré. HSE06-D3(BJ) gives single points on the r²SCAN+rVV10 structures, at 350 eV and 9×9 k-points. Levels are generalised Kohn–Sham ones, on the mesh and the lines of symmetry, or for HSE06 on its mesh and at the main method's edges and valleys. Spin–orbit coupling is left out unless it's named, and starts with spin were tried in r²SCAN+rVV10. Each layer's type of structure is assumed, and it may never have been made in that form. The whole upper layer is shifted along the cell's long diagonal, and at each shift only its mean place in the plane is held. Each stacking keeps its symmetry, which in the hollows is threefold. Barriers and stresses are read from a Fourier series through those energies and slopes. Real bilayers switch by moving their walls, so the barrier gives no coercive field. The FFT grids are set by hand, so that compared runs share them, and VASP warns wherever one is under its accurate size.", "definitions": "In the eclipsed stacking the facing anions lie over each other, and the hollow ones are a third and two thirds of the cell's long diagonal from it. A stacking's letters are its planes' sites from the bottom, with capitals for the anions and a space between layers. Two layers are parallel if the sites run the same way from the first plane of each to its second. The binding energy is against the layers alone on the same lattice, per area of one interface, and a spacing is between the facing planes of atoms. The potential's step is the electrostatic potential in the vacuum above less that below, and so is positive where the dipole points up. An electron's vacuum level is that much higher below than above. The polarisation is the dipole per area, which is ε₀ times the step. The moved electrons are those that cross the middle of a gap as the layers are put together.", "known_errors": ["Against measurements, r²SCAN+rVV10's mean absolute error, as a share of their mean, is 16% for the steps of BN's and four dichalcogenides' parallel stacks of 2 to 6 layers (chiefly Wang et al., arXiv:2108.07659, and Cao et al., arXiv:2407.20303; 14 values, mostly too low; 18% in changes between like cases, with 13 of 16 the right way; mark met); 2.8% for a BN bilayer's steps up to 1.7 GPa (arXiv:2609.30491; 5 values, mostly too high; 13% in changes between like cases, with 10 of 10 the right way; mark met); 6% for the splittings at K between the layers of WSe₂ (2 values; 36% in changes between like cases, with 1 of 1 the right way; mark met); 7% for bilayers' shear modes (10 values, mostly too low; 29% in changes between like cases, with 4 of 4 the right way; mark met); 6% for their breathing modes (7 values, mostly too low; 48% in changes between like cases, with 5 of 5 the right way; mark met); 51% for a shear wall's width in WS₂ (Weston et al., arXiv:1911.12664, who don't define it; 1 value, too high; mark missed); 0.3% for hexagonal layers' lattice constants, against their bulk crystals' (11 values, mostly too high; 2.2% in changes between like cases, with 53 of 53 the right way; mark met); 1.6% for the distances between layers' middles, against their bulk crystals' (13 values, mostly too high; 3.4% in changes between like cases, with 67 of 67 the right way; mark met). The marks are our own, and were set beforehand.", "Barriers and binding energies weren't checked against measurements. In an early sample of these bilayers, the bridge's energy differs from the RPA's by 6% (40 cases, and 30% at worst) in r²SCAN+rVV10, and by 77% (40 cases, mostly above, and 124% at worst) in HSE06-D3(BJ). Neither the RPA nor HSE06-D3(BJ) has its own spacings, on which that energy depends steeply.", "The LDA has no long-range dispersion. Its binding energies in an early sample of bilayers differ from r²SCAN+rVV10's by 34% (144 cases, mostly below, and 50% at worst).", "In an early sample, Quantum ESPRESSO differs from VASP by 7% (47 cases, mostly below, and at worst −9.9 against +1.9 mV) in the step, and 11% (56 cases, mostly below, and 18% at worst) in the bridge's energy. Each such percentage is the sum of the differences' sizes over the sum of the values'. A later case can differ by more than the sample's worst.", "A Janus layer's own step differs between the codes through Quantum ESPRESSO's potentials, which were made for PBE. In one MoSSe layer its step is 11% under VASP's with PseudoDojo's and 5% over with SG15's, while harder potentials move VASP's by under 2%.", "Band edges and gaps weren't checked against measurements. These methods' gaps, HSE06's included, are usually under a free layer's quasiparticle gap."], "layers_from_the_bottom": [{"layer": "GaSe", "structure": "of GaSe's type", "r²SCAN+rVV10": {"own_lattice_constant_A": 3.751, "strain_percent": -0.84, "size_of_its_own_step_V": 0.0}}, {"layer": "HfSSe (Se–Hf–S from the bottom)", "structure": "octahedral (T)", "r²SCAN+rVV10": {"own_lattice_constant_A": 3.687, "strain_percent": 0.89, "size_of_its_own_step_V": 0.071}}], "symmetry": "The two hollow stackings aren't related by symmetry, so they can differ in energy, and their dipoles needn't be opposite.", "lattice_constant_A": {"r²SCAN+rVV10": 3.72, "rev-vdW-DF2": 3.728, "optB86b-vdW": 3.72, "LDA": 3.663}, "binding_energy_in_the_lower_hollow_meV_per_A2": {"r²SCAN+rVV10": 16.16, "LDA": 11.14}, "stackings": {"first hollow": {"sites": "AbbA BcA", "spacing_A": {"r²SCAN+rVV10": 3.228, "rev-vdW-DF2": 3.135, "optB86b-vdW": 3.137, "LDA": 2.994}, "potential's_step_mV": {"r²SCAN+rVV10": 6.2, "rev-vdW-DF2": -25.7, "optB86b-vdW": -33.4, "LDA": -44.4, "HSE06-D3(BJ)": 26.8}, "upward_force_left_on_the_upper_layer_eV_per_A_per_cell": {"HSE06-D3(BJ)": -0.103}, "electrons_moved_up_1e12_per_cm2": {"r²SCAN+rVV10": [1.53]}, "shear_mode_of_rigid_layers_per_cm": {"r²SCAN+rVV10": 13.7, "optB86b-vdW": 14.2, "LDA": 15.5}, "breathing_mode_of_rigid_layers_per_cm": {"r²SCAN+rVV10": 26.6, "rev-vdW-DF2": 27.6, "optB86b-vdW": 27.6, "LDA": 29.4}, "gap_eV": {"r²SCAN+rVV10": 1.017, "rev-vdW-DF2": 0.777, "rev-vdW-DF2 with spin–orbit coupling": 0.73, "optB86b-vdW": 0.787, "LDA": 0.624, "HSE06": 1.428}, "valence_and_conduction_edges_against_the_vacuum_above_eV": {"r²SCAN+rVV10": [-5.954, -4.937], "rev-vdW-DF2": [-5.92, -5.143], "rev-vdW-DF2 with spin–orbit coupling": [-5.879, -5.149], "optB86b-vdW": [-5.897, -5.11], "LDA": [-5.87, -5.246], "HSE06": [-6.193, -4.765]}, "their_places": {"r²SCAN+rVV10": ["0.17 of the way from Γ to K, with 85% and 15% on the layers from the bottom", "M, with 0% and 100% on the layers from the bottom"], "rev-vdW-DF2 with spin–orbit coupling": ["0.14 of the way from Γ to K, with 77% and 23% on the layers from the bottom", "M, with 0% and 100% on the layers from the bottom"], "HSE06": ["0.17 of the way from Γ to K, with 85% and 15% on the layers from the bottom", "M, with 0% and 100% on the layers from the bottom"]}}, "second hollow": {"sites": "AbbA CaB", "energy_over_the_first_hollow_meV_per_cell": {"r²SCAN+rVV10": 10.7, "LDA": 18.07, "HSE06-D3(BJ)": 14.19}, "spacing_A": {"r²SCAN+rVV10": 3.286, "rev-vdW-DF2": 3.206, "optB86b-vdW": 3.21, "LDA": 3.082}, "potential's_step_mV": {"r²SCAN+rVV10": 88.9, "rev-vdW-DF2": 76.6, "optB86b-vdW": 67.4, "LDA": 93.9, "HSE06-D3(BJ)": 98.2}, "upward_force_left_on_the_upper_layer_eV_per_A_per_cell": {"HSE06-D3(BJ)": -0.1}, "electrons_moved_up_1e12_per_cm2": {"r²SCAN+rVV10": [-0.53]}, "shear_mode_of_rigid_layers_per_cm": {"r²SCAN+rVV10": 11.3, "optB86b-vdW": 11.4, "LDA": 11.3}, "breathing_mode_of_rigid_layers_per_cm": {"r²SCAN+rVV10": 25.6, "rev-vdW-DF2": 26.0, "optB86b-vdW": 26.0, "LDA": 26.7}, "gap_eV": {"r²SCAN+rVV10": 0.962, "rev-vdW-DF2": 0.715, "rev-vdW-DF2 with spin–orbit coupling": 0.673, "optB86b-vdW": 0.726, "LDA": 0.551, "HSE06": 1.385}, "valence_and_conduction_edges_against_the_vacuum_above_eV": {"r²SCAN+rVV10": [-5.892, -4.93], "rev-vdW-DF2": [-5.848, -5.134], "rev-vdW-DF2 with spin–orbit coupling": [-5.813, -5.14], "optB86b-vdW": [-5.828, -5.101], "LDA": [-5.782, -5.231], "HSE06": [-6.142, -4.757]}, "their_places": {"r²SCAN+rVV10": ["0.17 of the way from Γ to K, with 87% and 13% on the layers from the bottom", "M, with 0% and 100% on the layers from the bottom"], "rev-vdW-DF2 with spin–orbit coupling": ["0.14 of the way from Γ to K, with 80% and 20% on the layers from the bottom", "M, with 1% and 99% on the layers from the bottom"], "HSE06": ["0.17 of the way from Γ to K, with 86% and 14% on the layers from the bottom", "M, with 0% and 100% on the layers from the bottom"]}}, "bridge": {"sites": "midway between the hollows", "energy_over_the_first_hollow_meV_per_cell": {"r²SCAN+rVV10": 18.31, "LDA": 22.79, "HSE06-D3(BJ)": 27.51}, "spacing_A": {"r²SCAN+rVV10": 3.354, "LDA": 3.146}, "potential's_step_mV": {"r²SCAN+rVV10": 28.9, "LDA": -4.1, "HSE06-D3(BJ)": 45.7}, "upward_force_left_on_the_upper_layer_eV_per_A_per_cell": {"HSE06-D3(BJ)": -0.099}}, "eclipsed": {"sites": "AbbA AbC", "energy_over_the_first_hollow_meV_per_cell": {"r²SCAN+rVV10": 71.11, "LDA": 68.27, "HSE06-D3(BJ)": 114.01}, "spacing_A": {"r²SCAN+rVV10": 3.84, "rev-vdW-DF2": 3.742, "optB86b-vdW": 3.74, "LDA": 3.658}, "potential's_step_mV": {"r²SCAN+rVV10": -28.5, "rev-vdW-DF2": -67.3, "optB86b-vdW": -73.3, "LDA": -90.2, "HSE06-D3(BJ)": -7.5}, "upward_force_left_on_the_upper_layer_eV_per_A_per_cell": {"HSE06-D3(BJ)": -0.091}}}, "sliding_between_the_hollows": {"change_in_the_step_from_the_first_to_the_second_mV": {"r²SCAN+rVV10": 82.7, "rev-vdW-DF2": 102.4, "optB86b-vdW": 100.9, "LDA": 138.4, "HSE06-D3(BJ)": 71.3}, "half_the_change_in_polarisation_pC_per_m": {"r²SCAN+rVV10": 0.366, "rev-vdW-DF2": 0.453, "optB86b-vdW": 0.446, "LDA": 0.613, "HSE06-D3(BJ)": 0.316}, "methods_agree_on_that_change's_sign": "yes", "methods_agree_on_the_lower_hollow": "yes", "barrier_from_the_lower_hollow_meV_per_cell": {"r²SCAN+rVV10": 18.79, "LDA": 24.17}, "barrier_from_the_lower_hollow_meV_per_A2": {"r²SCAN+rVV10": 1.568, "LDA": 2.08}, "barrier_from_the_higher_hollow_meV_per_cell": {"r²SCAN+rVV10": 8.09, "LDA": 6.1}, "largest_shear_stress_out_of_the_lower_hollow_MPa": {"r²SCAN+rVV10": 332.0, "LDA": 418.0}}, "r²SCAN+rVV10_along_the_long_diagonal": {"shift_from_the_eclipsed_stacking_A": [0.0, 1.074, 2.147, 2.684, 3.221, 3.758, 4.295, 5.369], "energy_meV_per_cell": [71.11, 44.62, 0.0, 9.17, 18.31, 16.14, 10.7, 46.5], "spacing_A": [3.84, 3.57, 3.228, 3.29, 3.354, 3.326, 3.286, 3.588], "potential's_step_mV": [-28.5, -17.0, 6.2, 8.8, 28.9, 65.2, 88.9, 0.6]}, "r²SCAN+rVV10_structure_in_the_first_hollow": {"cell_A": [[3.2212, -1.8598, 0.0], [3.2212, 1.8598, 0.0], [0.0, 0.0, 25.0]], "fractional_positions": {"Se": "0.0000 0.0000 0.2809; 0.0000 0.0000 0.4723; 0.3333 0.3333 0.6014", "Ga": "0.3333 0.3333 0.3280; 0.3333 0.3333 0.4252", "Hf": "0.6667 0.6667 0.6652", "S": "0.0000 0.0000 0.7201"}}, "run_times": ["r²SCAN+rVV10 relaxation in VASP, 10 runs (3 to 4 atoms): 138 to 407 s each on 8 vCPUs (AMD EPYC, Intel Xeon).", "r²SCAN+rVV10 relaxation in VASP, 10 runs (4 to 7 atoms): 359 to 1,875 s each on 16 vCPUs (AMD EPYC, Intel Xeon).", "r²SCAN+rVV10 single point and bands in VASP, 2 runs (7 atoms): 383 to 415 s each on 32 vCPUs (AMD EPYC).", "r²SCAN+rVV10 single points in VASP, 2 runs (7 atoms): 939 to 993 s each on 16 vCPUs (AMD EPYC, Intel Xeon).", "rev-vdW-DF2 relaxation in VASP, 13 runs (3 to 7 atoms): 61 to 742 s each on 8 vCPUs (AMD EPYC, Intel Xeon).", "rev-vdW-DF2 relaxation in VASP, 5 runs (7 atoms): 586 to 1,275 s each on 16 vCPUs (AMD EPYC, Intel Xeon).", "rev-vdW-DF2 single point and bands in VASP, 2 runs (7 atoms): 160 to 183 s each on 16 vCPUs (AMD EPYC).", "rev-vdW-DF2 single point and bands with spin–orbit coupling in VASP, 2 runs (7 atoms): 521 to 1,323 s each on 32 vCPUs (AMD EPYC).", "rev-vdW-DF2 single points in VASP, 2 runs (7 atoms): 430 to 966 s each on 8 vCPUs (AMD EPYC).", "optB86b-vdW relaxation in VASP, 13 runs (3 to 7 atoms): 65 to 596 s each on 8 vCPUs (AMD EPYC, Intel Xeon).", "optB86b-vdW relaxation in VASP, 5 runs (7 atoms): 474 to 879 s each on 16 vCPUs (AMD EPYC, Intel Xeon).", "optB86b-vdW single point and bands in VASP, 2 runs (7 atoms): 245 to 270 s each on 16 vCPUs (AMD EPYC, Intel Xeon).", "optB86b-vdW single points in VASP, 2 runs (7 atoms): 724 to 973 s each on 8 vCPUs (AMD EPYC).", "LDA relaxation in VASP, 13 runs (3 to 7 atoms): 34 to 426 s each on 8 vCPUs (AMD EPYC, Intel Xeon).", "LDA relaxation in VASP, 5 runs (7 atoms): 506 to 1,167 s each on 16 vCPUs (AMD EPYC).", "LDA single point and bands in VASP, 2 runs (7 atoms): 211 to 220 s each on 16 vCPUs (AMD EPYC, Intel Xeon).", "LDA single points in VASP, 2 runs (7 atoms): 722 to 1,871 s each on 8 vCPUs (AMD EPYC).", "HSE06-D3(BJ) single point in VASP, 4 runs (7 atoms): 1,366 to 1,846 s each on 32 vCPUs (AMD EPYC, Intel Xeon).", "r²SCAN+rVV10 single points with spin in VASP, 2 runs (7 atoms): 456 to 913 s each on 16 vCPUs (AMD EPYC, Intel Xeon).", "r²SCAN+rVV10 single points of the layers, together and alone, in VASP, 2 runs (7 atoms): 368 to 374 s each on 16 vCPUs (AMD EPYC).", "r²SCAN+rVV10 relaxation in VASP (7 atoms): 865 s on 32 vCPUs (AMD EPYC)."]}